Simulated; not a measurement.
{"formula": "NbHTeS", "space_group": "R3m", "property": "one free layer's structure and bands, and the energy to peel it off the crystal", "method": {"name": "r²SCAN+rVV10", "program": "dft", "known_error": "In our tests its exfoliation energies lay within the wide scatter of measurements for three crystals and 35% under the one measurement for a fourth, the gaps of 11 monolayers were on average a fifth narrower than tunnelling spectra give on a substrate (which itself narrows them), and the ionisation energies of three dichalcogenides were within 0.15 eV of the usual values on a substrate, so that with the narrow gaps their affinities came out 0.4 to 0.6 eV too large, while wide-gap BN's ionisation energy was 1.5 eV too small."}, "notes": ["A layer's two faces differ, and the crystal's layers all point one way, so the free layer's energy includes that of the field across it, which the crystal lacks.", "The layer is polar, so its ionisation energies and affinities are for its lower face and then its upper one, by the heights in its structure.", "The layer's values leave out spin–orbit coupling, which can narrow a gap by several tenths of an eV, and move its edges, where they have Te states.", "The shortest contact between the crystal's layers is Te–S.", "The layer was relaxed with about 14 Å of vacuum between its images, keeping its symmetry, and wasn't tested for distortions or unstable vibrations. Its cell is converged to about 0.3% by its stress, with any steps made between relaxations in fixed cells.", "The space group and the ground state are the bulk crystal's, as are the sizes of the errors in the later notes, though their warnings about the method hold for the layer too.", "The remaining notes are on the crystal's structure and ground state.", "The gap in r²SCAN+rVV10 is typically 20 to 30% too narrow, by our tests.", "With spin–orbit coupling a gap in r²SCAN+rVV10 is usually too narrow, so it needn't be nearer the real one than the gap without."], "caution": "Some of these results are doubtful; see the notes after them.", "structure": {"free_layer": {"layer_group_in_its_standard_setting": "p3m1", "cell": {"a": 3.461, "b": 3.461, "gamma": 120.0}, "columns": ["element", "x", "y", "height_Å"], "atoms": [["Nb", 0.3333, 0.6667, 0.235], ["H", 0.6667, 0.3333, 0.083], ["Te", 0.0, 0.0, -1.778], ["S", 0.0, 0.0, 1.778]], "relaxed_in": "r²SCAN+rVV10"}, "bulk_crystal": {"cell": {"a": 3.461, "c": 20.199}, "sites": [["Nb", "3a", 0, 0, 0], ["H", "3a", 0, 0, 0.3254], ["Te", "3a", 0, 0, 0.5667], ["S", "3a", 0, 0, 0.7432]], "relaxed_in": "r²SCAN+rVV10", "starting_structure": "a calculated one from the Open Quantum Materials Database"}}, "values": {"exfoliation_energy_meV_per_Å2": 26.8, "exfoliation_energy_meV_per_atom": 69, "layer_band_gap_eV": 1.98, "layer_gap_is_direct": false, "layer_least_direct_gap_eV": 2.17, "layer_valence_top_at": "Γ", "layer_conduction_bottom_at": "a point 0.6 of the way from Γ to K", "layer_ionisation_energy_eV": [5.44, 6.75], "layer_electron_affinity_eV": [3.46, 4.77], "layer_step_in_vacuum_level_eV": 1.31, "layer_magnetic_order": "none", "layer_thickness_between_outermost_nuclei_Å": 3.56, "layer_strain_when_freed_percent": 0.0, "layer_spacing_in_the_crystal_Å": 6.73, "shortest_contact_between_layers_Å": 3.75}, "ground_state": {"method": "r²SCAN+rVV10", "program": "dft", "energy_above_hull_meV_per_atom": 4, "magnetic_order": "none"}, "notes_on_the_results": {"notes": ["Where the edges lie is less sure than the gap, since other valleys may come close.", "The layer's gap in HSE06 isn't given, since that is set up only for a layer with a gap of its own whose two faces' vacuum levels differ by under 0.5 eV.", "In the DFT code's r²SCAN+rVV10, with no dipole correction, the layer's gap is 1.89 eV with spin–orbit coupling and 1.98 eV without. Without the dipole correction, the field of the layer's images can move both these results, so neither can be set against the 1.98 eV that it has with that correction.", "The gap with spin–orbit coupling isn't given as a value, since its run lacks a dipole correction."]}, "run_times": {"this_property": ["r²SCAN+rVV10 single point, 8 runs (4 atoms): from 5 s (49 k-points, cell with vacuum) to 10 s (36 k-points, cell with vacuum) on 4 vCPUs, summing to 56 s.", "r²SCAN+rVV10 relaxation in a fixed cell, 3 runs (4 atoms, 4 steps): from 7 s to 11 s (both of those: 49 k-points, cell with vacuum) on 4 vCPUs, summing to 26 s.", "r²SCAN+rVV10 single point with band energies, 6 runs (4 atoms, 49 k-points, cell with vacuum): from 9 s (bands at 39 k-points) to 18 s (bands at 37 k-points) on 4 vCPUs (Intel Xeon), summing to 72 s.", "r²SCAN+rVV10+SOC single point with band energies (4 atoms, 36 k-points, bands at 11 k-points, cell with vacuum): 19 s on 4 vCPUs (Intel Xeon).", "Together these used 12 vCPU-minutes."]}}